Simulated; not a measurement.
{"formula": "Sc3Fe4P4", "space_group": "Immm", "property": "orbital make-up of the electronic states", "method": {"name": "r²SCAN, with Löwdin's projections of the states", "program": "our DFT code", "known_error": "In our tests on 61 crystals, our DFT code and VASP agreed within 0.05 eV on a centre and 1 point on a share nine times in ten, but another choice of orbitals often changes a share by 10 to 60% of itself, and typically moves a centre by 0.1 eV, or by 0.3 for an early metal's d and 0.7 for a metal's p."}, "notes": ["Our DFT code projects the states on free atoms' orbitals, made orthogonal by Löwdin's method, and our own script averages over energy, so counts and shares are approximate.", "A shell's centre is the mean energy of the middle 80% of its filled states, over all its element's atoms, and its marks are the means around their 10% and 90% points. Its count includes its share of the bonds, so a formally empty shell has one too.", "Energies are from the Fermi level, and states are counted down to −12 eV, or −17 for Sc 3d and P 3p. A shell may have gaps between its marks, so its centre is a mean and needn't be a level. Weight in a distant band can pull a mark far out, and the centre too.", "Densities of states are of both spins, and are converged to about 5%, except beside narrow peaks and in dips. Those at the Fermi level are averaged over about 0.1 eV, so beside a steep edge they take in its tail.", "The rest of the states lies in shells that aren't named, such as most elements' outer s, or in no orbital, as between the atoms. Most metals' empty p shells aren't projected on, so their neighbours' counts and shares take in part of that weight.", "The d shell of Sc is wide enough to take in part of the neighbours' states, so its weight in the filled states and at the Fermi level can be too high.", "The remaining notes are on the crystal's structure and ground state.", "r²SCAN puts the magnetic metals Cr, Fe and Co too low in energy beside many of their compounds, so one that has been made can seem unstable, most of all where that element is among its competing phases.", "r²SCAN can give a metal moments that are too large, or that the real one lacks, and can choose the wrong order."], "caution": "The crystal's structure or ground state is in some doubt; see the notes after the results.", "structure": {"cell": {"a": 3.539, "b": 6.92, "c": 12.552}, "sites": [["Sc", "2a", 0, 0, 0], ["Sc", "4j", 0.5, 0, 0.3847], ["Fe", "8l", 0, 0.3006, 0.3209], ["P", "4h", 0, 0.2143, 0.5], ["P", "4i", 0, 0, 0.2243]], "relaxed_in": "r²SCAN", "starting_structure": "a calculated one from the Open Quantum Materials Database"}, "values": {"filled_shells": {"Sc 3d": {"electrons_per_atom": 2.0, "centre_eV": -2.92, "lower_mark_eV": null, "upper_mark_eV": -0.5}, "Fe 3d": {"electrons_per_atom": 6.8, "centre_eV": -2.71, "lower_mark_eV": -5.1, "upper_mark_eV": -0.8}, "P 3p": {"electrons_per_atom": 4.0, "centre_eV": -4.61, "lower_mark_eV": -6.7, "upper_mark_eV": -1.9}}, "states_at_the_fermi_level_per_eV_per_atom": 0.57, "mean_states_per_eV_per_atom_in_ranges_from_the_fermi_level": {"−1.5 to 0 eV": 0.54, "−0.3 to 0 eV": 0.52, "0 to 0.3 eV": 0.56, "0 to 1.5 eV": 0.69}, "shares_at_the_fermi_level_percent": {"Fe 3d": 57, "Sc 3d": 26, "P 3p": 10, "the rest": 7}, "states_at_the_fermi_level_per_eV_per_atom_of_its_element": {"Sc 3d": 0.56, "Fe 3d": 0.9, "P 3p": 0.16}}, "ground_state": {"method": "r²SCAN", "program": "our DFT code", "energy_above_hull_meV_per_atom": 73, "magnetic_order": "antiferromagnetic"}, "notes_on_the_results": {"notes": ["Part of Sc 3d lies far down, among the s bands, which pull its lower mark down to −8.3 eV, so that isn't given as a value.", "Within 1.5 eV of the Fermi level the density of states, per eV and atom and averaged over about 0.1 eV, is highest (1.03) at +0.95 eV. Within 1.5 eV of the Fermi level it is lowest (0.40) at −0.35 eV.", "The remaining notes are on the crystal's structure and ground state.", "Against the structure on which the magnetic orders were first compared, the lowest one's relaxation strains the crystal by up to 1.3%."]}, "run_times": {"this_property": ["Our DFT code, r²SCAN single point with density of states (11 atoms, 10×10×10 k-mesh, 19×19×19 k-mesh for the density of states, spin-polarised): 3.6 min on 16 vCPUs (AMD EPYC)."]}}